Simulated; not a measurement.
{"formula": "Ag2Mg3Cl8", "space_group": "C2/m", "property": "effective masses", "method": {"name": "r²SCAN without spin–orbit coupling or phonons, as the bare bands' conductivity masses, averaged over each edge's carriers at 300 K", "program": "The DFT code and BoltzTraP2 26.3.1", "known_error": "In our tests against HSE06 with spin–orbit coupling, r²SCAN's mean masses were 8% off for the electrons of 12 semiconductors and 13% off for the holes of nine, which were mostly too light."}, "notes": ["A carrier's mass is the harmonic mean over directions.", "The distance to the next band is the least at one k-point, among the states within 0.1 eV of the edge.", "Values are capped at 50 mₑ. A heavier mass is only rough, and the interpolation's noise can make it far too light.", "Coordinates of k are in the reciprocal axes of the conventional cell.", "The remaining notes are on the crystal's structure and ground state.", "r²SCAN puts Cu's and Ag's filled d levels too high, so such a compound's gap is typically 1 to 2 eV too narrow, and can close."], "values": {"electron_mass_mₑ": 0.41, "electron_masses_by_direction_mₑ": {"at 2° from [10−1]": 0.39, "along b": 0.42, "at 22° from the normal to the ab plane": 0.43}, "electron_density_of_states_mass_mₑ": 0.4, "effective_density_of_conduction_states_at_300_K_per_cm3": 6.4e+18, "conduction_bottom_at": "Γ", "distance_to_the_next_conduction_band_eV": 1.36, "hole_mass_mₑ": 2.7, "hole_masses_by_direction_mₑ": {"along b": 1.2, "along a": 3.5, "normal to the ab plane": "over 50"}, "hole_density_of_states_mass_mₑ": 5.2, "effective_density_of_valence_states_at_300_K_per_cm3": 3e+20, "valence_top_at": "zone-boundary point k = (0, 0, 0.5)", "distance_to_the_next_valence_band_eV": 0.31}, "structure": {"cell": {"a": 12.971, "b": 7.355, "c": 6.414, "beta": 101.02}, "sites": [["Ag", "4i", 0.2754, 0, 0.8837], ["Mg", "2a", 0, 0, 0], ["Mg", "4h", 0, 0.2539, 0.5], ["Cl", "4i", 0.1054, 0, 0.3704], ["Cl", "4i", 0.3881, 0, 0.5934], ["Cl", "8j", 0.112, 0.2351, 0.8688]], "relaxed_in": "r²SCAN", "starting_structure": "a calculated one from the Alexandria database"}, "ground_state": {"method": "r²SCAN", "program": "dft", "energy_above_hull_meV_per_atom": 15, "magnetic_order": "none"}, "notes_on_the_results": {"notes": ["The valence band comes within 0.02 eV of its top at Γ too.", "Holes, whose edge lies at the zone-boundary point k = (0, 0, 0.5): 1.23 mₑ along b, 3.55 along a and 280 normal to the ab plane, with a harmonic mean of 2.74. Their band comes within 0.02 eV of that edge at Γ, where the gap counts as direct. Their density-of-states mass, with all bands and valleys, is 5.22 mₑ. At the edge's own wavevector, the next band lies 0.52 eV lower. Among the states within 0.1 eV of the edge, that vertical distance falls to about 0.31 eV."]}, "run_times": {"this_property": ["r²SCAN single point with band energies, 5 runs (13 atoms, 30 k-points): from 11 s (bands at 67 k-points) to 47 s (bands at 293 k-points) on 16 vCPUs (Intel Xeon), summing to 2.0 min.", "r²SCAN single point with band energies, 2 runs (13 atoms, 30 k-points): 5 s (bands at 5 k-points) and 5 s (bands at 1 k-point) on 4 vCPUs (AMD EPYC).", "BoltzTraP2, band interpolation and Boltzmann transport (13 atoms, 4 bands, 526 irreducible k-points): 31 s on 4 vCPUs (AMD EPYC).", "Together these used 34 vCPU-minutes."]}}